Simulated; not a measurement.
{"formula": "C7H6O5", "space_group": "P2_1/c", "property": "electric field gradients and quadrupole couplings", "method": {"name": "r²SCAN+rVV10", "program": "dft", "known_error": "In our tests on 74 crystals, 83 quadrupole couplings of various elements lay typically 10% from the measured ones, and within 25% four times in five, though small ones can be far off."}, "notes": ["The gradients are for atoms at rest. Vzz is the tensor's principal value of largest size. A coupling is the size of eQVzz/h, for the isotope's tabulated quadrupole moment Q (Stone, IAEA, INDC(NDS)-0833, 2021). A site's number counts its element's sites in the structure's order.", "Our tests had no ²H. Where water or a CH₃, NH₃ or NH₄ group turns, a measured coupling is an average, and can be far smaller.", "The remaining notes are on the crystal's structure and ground state.", "In a crystal of molecules, the gap in r²SCAN+rVV10 was typically 35 to 45% narrower than by G₀W₀ in our tests."], "caution": "Some of these results are doubtful; see the notes after them.", "structure": {"cell": {"a": 5.39, "b": 4.879, "c": 24.439, "beta": 102.7}, "sites": [["C", "4e", 0.0425, 0.1239, 0.3676], ["C", "4e", 0.1173, 0.1763, 0.9082], ["C", "4e", 0.1653, 0.0994, 0.3228], ["C", "4e", 0.3211, 0.4966, 0.4043], ["C", "4e", 0.3652, 0.2259, 0.8192], ["C", "4e", 0.4043, 0.7112, 0.446], ["C", "4e", 0.4454, 0.4695, 0.3601], ["H", "4e", 0.0424, 0.199, 0.7091], ["H", "4e", 0.0206, 0.1538, 0.9424], ["H", "4e", 0.2237, 0.442, 0.1014], ["H", "4e", 0.3339, 0.607, 0.0102], ["H", "4e", 0.4739, 0.0726, 0.2592], ["H", "4e", 0.3974, 0.1004, 0.1434], ["O", "4e", 0.0936, -0.0886, 0.2822], ["O", "4e", 0.1467, 0.4406, 0.1343], ["O", "4e", 0.2677, 0.7359, 0.4841], ["O", "4e", 0.4091, 0.137, 0.5537], ["O", "4e", 0.4765, 0.2399, 0.7742]], "relaxed_in": "r²SCAN+rVV10", "starting_structure": "a measured one from the Crystallography Open Database"}, "values": {"sites": {"C1": {"Vzz_1e21_V_per_m2": -2.84, "asymmetry": 0.45}, "C2": {"Vzz_1e21_V_per_m2": 1.8, "asymmetry": 0.17}, "C3": {"Vzz_1e21_V_per_m2": -2.94, "asymmetry": 0.48}, "C4": {"Vzz_1e21_V_per_m2": -1.34, "asymmetry": 0.87}, "C5": {"Vzz_1e21_V_per_m2": -3.09, "asymmetry": 0.63}, "C6": {"Vzz_1e21_V_per_m2": 3.61, "asymmetry": 0.92}, "C7": {"Vzz_1e21_V_per_m2": 2.23, "asymmetry": 0.15}, "H1": {"Vzz_1e21_V_per_m2": 3.99, "asymmetry": 0.12, "isotope": "2H", "quadrupole_coupling_size_MHz": 0.276, "highest_NQR_line_MHz": 0.215}, "H2": {"Vzz_1e21_V_per_m2": 2.85, "asymmetry": 0.08, "isotope": "2H", "quadrupole_coupling_size_MHz": 0.197, "highest_NQR_line_MHz": 0.152}, "H3": {"Vzz_1e21_V_per_m2": 3.32, "asymmetry": 0.15, "isotope": "2H", "quadrupole_coupling_size_MHz": 0.229, "highest_NQR_line_MHz": 0.18}, "H4": {"Vzz_1e21_V_per_m2": 2.35, "asymmetry": 0.18, "isotope": "2H", "quadrupole_coupling_size_MHz": 0.162, "highest_NQR_line_MHz": 0.129}, "H5": {"Vzz_1e21_V_per_m2": 3.27, "asymmetry": 0.17, "isotope": "2H", "quadrupole_coupling_size_MHz": 0.226, "highest_NQR_line_MHz": 0.179}, "H6": {"Vzz_1e21_V_per_m2": 2.89, "asymmetry": 0.09, "isotope": "2H", "quadrupole_coupling_size_MHz": 0.199, "highest_NQR_line_MHz": 0.154}, "O1": {"Vzz_1e21_V_per_m2": 15.0, "asymmetry": 0.78, "Vzz_axis": "at 42° to the line to its nearest atom, an H", "isotope": "17O", "quadrupole_coupling_size_MHz": 9.3, "highest_NQR_line_MHz": 2.55}, "O2": {"Vzz_1e21_V_per_m2": 15.5, "asymmetry": 0.72, "Vzz_axis": "at 42° to the line to its nearest atom, an H", "isotope": "17O", "quadrupole_coupling_size_MHz": 9.57, "highest_NQR_line_MHz": 2.65}, "O3": {"Vzz_1e21_V_per_m2": 12.7, "asymmetry": 0.17, "Vzz_axis": "at 46° to the line to its nearest atom, an H", "isotope": "17O", "quadrupole_coupling_size_MHz": 7.85, "highest_NQR_line_MHz": 2.34}, "O4": {"Vzz_1e21_V_per_m2": -11.8, "asymmetry": 0.76, "Vzz_axis": "at 88° to its shortest bond (to C)", "isotope": "17O", "quadrupole_coupling_size_MHz": 7.28, "highest_NQR_line_MHz": 2.0}, "O5": {"Vzz_1e21_V_per_m2": 15.2, "asymmetry": 0.97, "Vzz_axis": "at 45° to the line to its nearest atom, an H", "isotope": "17O", "quadrupole_coupling_size_MHz": 9.39, "highest_NQR_line_MHz": 2.5}}}, "ground_state": {"method": "r²SCAN+rVV10", "program": "dft", "energy_above_hull_meV_per_atom": 168, "magnetic_order": "none"}, "notes_on_the_results": {"notes": ["By Löwdin's projections, O1's p orbital along the axis of Vzz holds 1.33 electrons, and the two across it 1.75 each on average; O2's p orbital along the axis of Vzz holds 1.34 electrons, and the two across it 1.77 each on average; O5's p orbital along the axis of Vzz holds 1.34 electrons, and the two across it 1.77 each on average. These counts move charge from anions to cations, so they compare only between sites with like neighbours, and to about 0.03 electron. In our tests such counts followed large changes of a gradient, but not always those of about 10%.", "Where the asymmetry is near 1, Vzz's sign and axis say little.", "The remaining notes are on the crystal's structure and ground state.", "The crystal's relaxation moved far from the starting structure.", "Its volume ends 6% smaller and its cell's b ends 7% shorter than in the measured structure from which it began. The calculation leaves out thermal and zero-point expansion."]}, "run_times": {"this_property": ["r²SCAN+rVV10 single point with electric field gradients (72 atoms, 64 k-points): 27 s on 16 vCPUs (Intel Xeon).", "r²SCAN+rVV10 single point (72 atoms, 64 k-points): 34 s on 16 vCPUs (AMD EPYC).", "Together these used 16 vCPU-minutes."]}}